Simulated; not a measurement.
{"formula": "YRhSi", "space_group": "Pnma", "property": "electron–phonon coupling and superconductivity", "method": {"name": "Harmonic phonons and their coupling to the electrons by linear response in r²SCAN, without spin–orbit coupling, and then the isotropic Eliashberg equations, with an assumed μ* of 0.13, the conventional value (arXiv:cond-mat/9604124), which we take at the phonons' root mean square energy", "program": "dft", "known_error": "In our tests on 39 superconductors it gave 0.3 to 5.5 times the measured transition temperature, and typically 1.3 times, on 20 its λ was typically 1.5 times the value inferred from experiment, and a few metals that hardly superconduct, or don't, got transitions of up to 12 K."}, "notes": ["The mesh of phonons stands for a supercell 11 Å wide. The electrons' smearing of 0.4 eV, with which the phonons were calculated, can hide a weak charge-density wave. For the sums over the Fermi surface, the phonons and their coupling were interpolated onto a much denser mesh.", "With an eighth of the points on the mesh for the Fermi surface, λ comes out within 1%, and the transition within 0.1 K. The full mesh's density of states is within 3% of the converged one. The phonons' own mesh wasn't refined. At q = (0, 0, 0.5), q = (0, 0.5, 0.5), q = (0.5, 0, 0.5) and q = (0.5, 0.5, 0.5) in the reciprocal axes of the cell that is given, where a distortion would double the primitive cell, the phonons are merely interpolated, so an instability there could be missed.", "A transition temperature of zero means that none was found down to 0.1 K.", "Our own script gets the gap at 0 K, which is Δ and not 2Δ, from the isotropic transition by Mitrović's fit, the coherence length from that gap, and the penetration depth from λ and the plasma energy, as means over directions for a crystal without defects."], "caution": "Some of these results are doubtful; see the notes after them.", "values": {"electron_phonon_coupling_lambda": 0.39, "lambda_by_the_element_that_moves": {"Y": 0.14, "Rh": 0.16, "Si": 0.09}, "three_lowest_branches_share_of_lambda_percent": 23, "most_strongly_coupled_share_of_the_zone_that_gives_half_of_lambda_percent": 44, "superconducting_temperature_K": 0.26, "superconducting_temperature_at_other_mu_star_K": {"0.10": 0.63, "0.16": 0}, "superconducting_temperature_anisotropic_K": 0.3, "superconducting_temperature_by_mcmillans_formula_K": 0.3, "superconducting_temperature_by_allen_and_dynes_formula_K": 0.3, "superconducting_gap_meV": 0.039, "london_penetration_depth_nm": 78, "coherence_length_nm": 1500, "sommerfeld_coefficient_with_phonon_enhancement_mJ_per_K2_per_mol_of_formula_units": 4.0, "states_of_both_spins_at_fermi_level_per_eV_per_atom": 0.41, "plasma_energy_eV": 3.0, "root_mean_square_fermi_speed_1e6_m_per_s": 0.39, "coupling_weighted_logarithmic_mean_phonon_energy_meV": 17, "coupling_weighted_root_mean_square_phonon_energy_meV": 21, "lambda_times_mean_square_phonon_energy_meV2": 180, "phonon_energy_below_which_half_of_lambda_lies_meV": 16, "highest_phonon_energy_meV": 44}, "structure": {"cell": {"a": 6.894, "b": 4.228, "c": 7.402}, "sites": [["Y", "4c", -0.0002, 0.25, 0.1907], ["Rh", "4c", 0.3477, 0.25, 0.9317], ["Si", "4c", 0.2026, 0.25, 0.6027]], "relaxed_in": "r²SCAN", "starting_structure": "a calculated one from the Materials Project"}, "ground_state": {"method": "r²SCAN", "program": "dft", "energy_above_hull_meV_per_atom": 0, "magnetic_order": "none"}, "notes_on_the_results": {"notes": ["The anisotropic transition temperature is from equations that let the gap vary over the Fermi surface, and follow the density of states away from the Fermi level. At a quarter of that temperature, the middle 90% of the states at the Fermi level have gaps of 0.029 to 0.054 meV, a spread of 59% of their mean. With a transition under 1 K, that spread is unsure, and isn't among the values."]}, "run_times": {"this_property": ["r²SCAN single point, 2 runs (12 atoms): 8 s (54 k-points) and 28 s (400 k-points) on 4 vCPUs (AMD EPYC).", "r²SCAN relaxation (12 atoms, 168 k-points, 2 steps): 7 s on 16 vCPUs (AMD EPYC).", "r²SCAN DFPT electron–phonon coupling with its ground state, Boltzmann resistivity and Eliashberg equations (12 atoms, 216 k-points, 8-point q-mesh, 4,096-point fine k- and q-mesh): 72 min on 60 vCPUs (Intel Xeon).", "Together these used 72 vCPU-hours."]}}